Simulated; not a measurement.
{"formula": "GeSb4Te4", "space_group": "P-3m1", "property": "phonon-limited electrical resistivity", "method": {"name": "An attempt at harmonic phonons and their coupling to the electrons by linear response in r²SCAN, without spin–orbit coupling, and then at the Boltzmann equation, whose result our own script scales to the converged plasma energy", "program": "dft"}, "notes": ["The second relaxation and the linear response have no dispersion forces."], "caution": "Some of these results are doubtful; see the notes after them.", "structure": {"cell": {"a": 4.278, "c": 17.508}, "sites": [["Ge", "1a", 0, 0, 0], ["Sb", "2d", "1/3", "2/3", 0.2088], ["Sb", "2d", "1/3", "2/3", 0.5439], ["Te", "2c", 0, 0, 0.306], ["Te", "2d", "1/3", "2/3", 0.9049]], "relaxed_in": "r²SCAN+rVV10", "starting_structure": "a calculated one from the Materials Project"}, "values": {"resistivity_300K_microohm_cm": null}, "ground_state": {"method": "r²SCAN+rVV10", "program": "dft", "energy_above_hull_meV_per_atom": 23, "magnetic_order": "none"}, "notes_on_the_results": {"notes": ["No value is given. It is a semimetal or a poor metal, with a plasma energy of 0.5 eV in r²SCAN, whose few carriers depend too much on the functional and the mesh.", "The run's numbers follow all the same. They may be far off.", "The DFT code relaxed the crystal again in r²SCAN, where its volume is 3.7% larger, its cell's proportions change by 3% and its atoms move by up to 0.14 Å. Linear response gave its harmonic phonons and their coupling to the electrons, on a mesh that stands for a supercell 13 Å wide. The electrons' smearing of 0.4 eV, with which the phonons were calculated, can hide a weak charge-density wave. For the sums over the Fermi surface, the phonons and their coupling were interpolated onto a much denser mesh.", "By the Boltzmann equation, phonons give a perfect crystal 191 μΩ cm at 300 K, as the inverse of its mean conductivity. It is 143 in the plane of a and b, and 585 along c.", "Carriers, in r²SCAN: a plasma energy of 0.48 eV, 0.02 states per eV per atom at the Fermi level, and a root mean square speed of 0.39 × 10⁶ m/s. The plasma energy is a root mean square over directions. It is 0.551 in the plane of a and b, and 0.279 along c. The density of states is averaged over much less than 0.1 eV, and a mean over that range differs from it.", "Scattering: λ = 0.04, and λ_tr = 0.04 with each collision counted by how much it turns the current. Half of λ_tr comes from phonons under 6.9 meV. The lifetime, by Drude's formula, is 112 fs.", "In μΩ cm, the resistivity is 1207 λ_tr over the square of the plasma energy in eV, times 0.99 for how fully 300 K excites the phonons, and times 0.94 for the rest: the current favours the states that scatter least, and the bands change within kT of the Fermi level. With only the temperature and the phonons' excitation changed, as in Ziman's formula, it rises by 0.340% per K at 300 K, and falls to 43.0 μΩ cm at 77 K, where that formula errs high. Half of the resistivity at 77 K comes from phonons under 5.6 meV.", "The mean free path, weighted by the current, is 56.3 nm. A square wire 8 nm wide along the best of three directions at right angles would have 650 μΩ cm, if its walls scatter every electron diffusely. Wires in other directions may differ: in our two tests on cubic metals, they gave up to 7% more in NiAl, and about twice as much in ReO₃.", "By Drude's formula, the resistivity is scaled from the plasma energy on the Fermi surface's mesh to the converged one. The mean free path isn't scaled, and its change with the mesh isn't given. With an eighth of the points on the mesh for the Fermi surface, the resistivity comes out 26% lower, and changes by up to 26% along single directions, and the wire's differs by 7%. That is usually mostly the coarser mesh's own error, and no error bar. The density of states on the mesh for the Fermi surface is 24% below the converged one, so λ is probably about as much too low. The figure that is given for the states at the Fermi level is the converged one, and not the mesh's. The phonons' own mesh wasn't refined. The phonons were calculated directly at none of the wavevectors that would double the primitive cell, so an instability there could be missed. Plainly interpolated, some phonons would be imaginary, and only their correction on a finer mesh of k-points makes them real, so λ is rougher than usual.", "The remaining notes are on the crystal's structure and ground state.", "The ground state's bands, in r²SCAN+rVV10, touch or overlap only slightly, and that functional can close a real gap."], "on_the_method": {"known_error": "In our tests it gave 0.35 to 1.6 times the measured resistivities of 37 compounds, and typically 0.85 times. Those runs had passed the checks that this one failed."}}, "run_times": {"this_property": ["r²SCAN single point (9 atoms, 36 k-points): 7 s on 4 vCPUs (Intel Xeon).", "r²SCAN relaxation, 2 runs (9 atoms): 14 s (225 k-points, 8 steps) and 15 s (441 k-points, 6 steps) on 16 vCPUs (AMD EPYC).", "r²SCAN DFPT electron–phonon coupling with its ground state, Boltzmann resistivity and Eliashberg equations (9 atoms, 243 k-points, 9-point q-mesh, 4,608-point fine k- and q-mesh): 3.1 h on 60 vCPUs (Intel Xeon).", "Together these used 184 vCPU-hours."]}}